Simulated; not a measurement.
{"material": "CoSi on β-Ga₂O₃(001)", "family": "contacts to zinc oxide and gallium oxide", "design": {"semiconductor": "beta-Ga2O3", "face": "(001)", "contact": "CoSi"}, "name": "CoSi on β-Ga₂O₃(001)", "semiconductor": "beta-Ga2O3", "semiconductor_face": "(001)", "contact": "CoSi", "contact_structure": "FeSi type", "contact_space_group": "P2_13", "spin": "none, so any magnetic order is left out", "terminating_element": null, "segregated_element": null, "method": "Periodic cells of alternating semiconductor and contact, each with two interfaces and its own orientation of the contact, which takes the strain. The learned potential PET-MAD chose each cell's endings and arrangement. The DFT code then relaxed all but the semiconductor's middle in r²SCAN (PAW, 480 eV). A barrier joins r²SCAN's Fermi level to the bulk's HSE06 band edges through the electrostatic potential in that middle. It and the interface energy are means of the cell's two interfaces. The interface energy is against the bulk semiconductor and the strained contact, whose strain energy is the learned potential's, at the chemical potentials given, which are in the middle of any range that is left free, and against the pure element for any added atoms. That with no reservoir has each cell at the potentials that favour it least, of those that the two crystals allow. A relaxation has settled once its forces are under 0.12 eV/Å and the next step promises under 0.03 eV, or once they are under 0.35 eV/Å and two steps have gained under 0.03 eV.", "check_against_measurements": {"summary": "This method failed its comparison with measurements on such contacts. Against published electron barriers of 28 contacts on ZnO and β-Ga₂O₃, it was 0.57 eV off (root mean square), and 0.28 eV too low on average. The difference between two contacts was 0.75 eV off, which is worse than the 0.25 eV of predicting none, as it makes barriers vary with the metal far more than measured ones do. Compounds and interface energies are unchecked. That comparison came before the search was made to favour stoichiometric faces, and a rerun of most of its cases was still worse than predicting none. The calculated gaps of ZnO and β-Ga₂O₃ are only 2.50 and 4.19 eV, against a measured 3.35 (as quoted in Allen's thesis, University of Canterbury, 2008) and 4.88 (as quoted by Mock et al., Physical Review B 96, 245205, 2017), so hole barriers are probably too low. So these values are this method's, and aren't known to be a real contact's.", "properties": {}}, "notes": ["every interface is clean and at 0 K; the search lets the outer 3 to 4 Å of each crystal mix, which for a reactive metal can take up most or all of the contact, as that may be only 11 Å thick", "the search is short and can miss the lowest arrangement, and the barriers have no image lowering or band bending", "the k-mesh is shifted to leave out the zone's centre, so states at a band's very edge aren't sampled; a negative barrier means that the Fermi level lies in the band, and its size is rough", "in choosing the cells, any more or less O than a stoichiometric face has was priced at whichever end of the semiconductor's range of chemical potentials favours it least"], "caution": "Some of these results are doubtful; see the notes after them.", "electron_barrier_eV": 0.69, "hole_barrier_eV": 3.49, "hse06_band_gap_eV": 4.19, "interface_energy_J_per_m2": 1.81, "interface_energy_with_no_reservoir_J_per_m2": 2.05, "values_are": "means over the cells", "cells_without_a_result": 0, "barrier_standard_error_eV": 0.21, "barrier_standard_error_is": "from these cells' scatter", "chemical_potentials_against_the_elements_eV": {"Ga": -2.61, "O": -1.74, "Co": -0.49, "Si": -0.49}, "cells": [{"contact_face": "(110)", "contact_strains_percent": [4.0, -1.1], "area_angstrom2": 55.9, "formula": "Co31Ga48O72Si34", "electron_barrier_eV": 0.38, "hole_barrier_eV": 3.81, "interface_energy_J_per_m2": 1.74, "rough_electron_barriers_at_the_semiconductors_upper_and_lower_faces_from_the_field_in_its_middle_eV": [0.7, 0.06], "k_mesh": [4, 4, 1], "largest_force_eV_per_angstrom": 0.113, "relaxation_settled": true, "thickest_mixed_layer_angstrom": 0.0, "contact_atoms": 65, "contact_atoms_over_3.6_angstrom_from_the_semiconductors": 42, "structure_from_the_learned_potential": {"lattice_angstrom": [[4.557, 6.128, 0.0], [-4.557, 6.128, 0.0], [-0.608, -3.213, 36.227]], "species": ["Si", "Si", "Si", "Si", "Co", "Co", "Si", "Si", "Co", "Co", "Co", "Co", "Co", "Si", "Si", "Si", "Si", "O", "O", "O", "Ga", "Ga", "Ga", "O", "O", "O", "Ga", "Ga", "Ga", "O", "O", "O", "O", "O", "O", "Ga", "Ga", "Ga", "O", "O", "O", "Ga", "Ga", "Ga", "O", "O", "O", "O", "O", "O", "Ga", "Ga", "Ga", "O", "O", "O", "Ga", "Ga", "Ga", "O", "O", "O", "O", "O", "O", "Ga", "Ga", "Ga", "O", "O", "O", "Ga", "Ga", "Ga", "O", "O", "O", "O", "O", "O", "Ga", "Ga", "Ga", "O", "O", "O", "Ga", "Ga", "Ga", "O", "O", "O", "O", "O", "O", "Ga", "Ga", "Ga", "O", "O", "O", "Ga", "Ga", "Ga", "O", "O", "O", "O", "O", "O", "Ga", "Ga", "Ga", "O", "O", "O", "Ga", "Ga", "Ga", "O", "O", "O", "O", "O", "O", "Ga", "Ga", "Ga", "O", "O", "O", "Ga", "Ga", "Ga", "O", "O", "O", "Si", "Si", "Si", "Si", "Co", "Co", "Si", "Si", "Co", "Co", "Co", "Co", "Si", "Co", "Co", "Si", "Si", "Si", "Si", "Si", "Co", "Co", "Si", "Si", "Co", "Co", "Co", "Co", "Si", "Si", "Co", "Co", "Si", "Si", "Si", "Si", "Co", "Co", "Si", "Si", "Co", "Co", "Co", "Co", "Si", "Si", "Co", "Co"], "cartesian_positions_angstrom": [[-1.233, 3.293, -14.998], [-1.279, 9.453, -14.978], [-3.479, 4.839, -14.638], [1.018, 4.866, -14.516], [3.229, 5.514, -14.043], [-1.23, 5.48, -13.996], [-2.656, 7.374, -13.965], [1.853, 7.351, -13.954], [-0.356, 7.936, -13.509], [-0.309, 1.785, -13.505], [1.976, 9.452, -13.219], [1.879, 3.379, -13.08], [-3.572, 5.708, -12.605], [-0.381, 9.982, -12.536], [-0.368, 3.847, -12.518], [3.574, 6.446, -12.092], [-0.96, 6.47, -11.974], [-2.387, 6.318, -11.112], [0.046, 6.336, -10.684], [3.043, 6.333, -10.578], [1.627, 3.365, -10.504], [-1.398, 3.401, -10.282], [0.068, 9.545, -10.196], [0.121, 2.309, -9.898], [1.609, 8.543, -9.886], [-1.454, 8.534, -9.783], [1.495, 6.633, -9.46], [-1.482, 6.658, -9.361], [-0.066, 0.581, -9.242], [1.544, 4.698, -8.948], [0.077, 10.918, -8.881], [-1.489, 4.711, -8.872], [-3.009, 6.768, -8.124], [0.031, 6.759, -8.089], [2.998, 6.766, -8.044], [0.018, 4.805, -7.481], [3.013, 4.821, -7.442], [-3.024, 4.828, -7.417], [-0.002, 2.907, -7.16], [1.511, 9.067, -7.125], [-1.501, 9.066, -7.106], [-3.026, 8.116, -6.778], [0.008, 8.085, -6.766], [-1.532, 1.99, -6.748], [-1.502, 5.18, -6.292], [-0.005, 11.324, -6.292], [1.506, 5.158, -6.295], [3.036, 7.596, -5.022], [0.003, 7.589, -5.026], [-3.038, 7.598, -5.041], [-1.519, 4.751, -4.484], [0.0, 10.878, -4.484], [1.519, 4.751, -4.484], [-1.519, 9.885, -4.196], [0.0, 3.757, -4.196], [1.519, 9.885, -4.196], [-1.519, 7.976, -3.866], [0.0, 1.848, -3.866], [1.519, 7.976, -3.866], [-1.519, 6.085, -3.178], [0.0, 12.213, -3.178], [1.519, 6.085, -3.178], [3.038, 8.141, -2.462], [0.0, 8.141, -2.462], [-3.038, 8.141, -2.462], [3.038, 6.251, -1.775], [0.0, 6.251, -1.775], [-3.038, 6.251, -1.775], [3.038, 4.341, -1.445], [0.0, 4.341, -1.445], [-3.038, 4.341, -1.445], [-1.519, 3.348, -1.156], [0.0, 9.476, -1.156], [1.519, 3.348, -1.156], [-1.519, 6.604, -0.616], [0.0, 0.476, -0.616], [1.519, 6.604, -0.616], [-1.519, 2.88, 0.616], [0.0, 9.008, 0.616], [1.519, 2.88, 0.616], [-1.519, 6.136, 1.156], [0.0, 0.008, 1.156], [1.519, 6.136, 1.156], [3.038, 5.143, 1.445], [0.0, 5.143, 1.445], [-3.038, 5.143, 1.445], [-1.519, 9.361, 1.775], [0.0, 3.233, 1.775], [1.519, 9.361, 1.775], [-1.519, 7.471, 2.462], [0.0, 1.343, 2.462], [1.519, 7.471, 2.462], [-1.519, 3.399, 3.178], [0.0, 9.527, 3.178], [1.519, 3.399, 3.178], [3.038, 7.636, 3.866], [0.0, 7.636, 3.866], [-3.038, 7.636, 3.866], [3.038, 5.727, 4.196], [0.0, 5.727, 4.196], [-3.038, 5.727, 4.196], [-1.519, 4.734, 4.484], [0.0, 10.861, 4.484], [1.519, 4.734, 4.484], [-1.521, 8.004, 5.028], [0.001, 1.902, 5.024], [1.521, 8.01, 5.026], [-1.508, 4.312, 6.295], [0.001, 10.4, 6.264], [1.507, 4.304, 6.29], [-1.526, 7.497, 6.77], [1.531, 7.512, 6.771], [0.001, 1.417, 6.77], [3.054, 6.553, 7.098], [-3.054, 6.552, 7.122], [0.006, 6.57, 7.155], [3.04, 4.649, 7.416], [-3.042, 4.646, 7.424], [0.002, 4.687, 7.476], [-1.518, 8.836, 8.076], [1.518, 8.846, 8.081], [0.007, 2.739, 8.115], [-0.011, 10.883, 8.808], [1.552, 4.786, 8.891], [-1.528, 4.798, 8.915], [-0.008, 8.859, 9.354], [1.512, 2.867, 9.407], [-1.508, 2.904, 9.434], [3.033, 7.169, 9.813], [-2.996, 7.129, 9.879], [0.02, 7.036, 9.975], [0.014, 12.282, 10.042], [1.59, 6.068, 10.373], [-1.521, 6.059, 10.454], [1.459, 9.303, 10.59], [-1.508, 9.207, 10.598], [0.015, 3.291, 10.714], [1.379, 10.158, 11.958], [0.12, 4.209, 12.105], [-1.635, 9.473, 12.189], [-0.396, 11.721, 12.361], [1.99, 5.367, 12.675], [-1.725, 5.369, 12.839], [1.108, 7.303, 13.034], [-3.149, 7.177, 13.09], [-0.928, 1.448, 13.661], [-0.954, 7.884, 13.696], [1.293, 3.159, 13.832], [1.405, 9.283, 13.962], [-0.976, 3.683, 14.392], [-4.092, 5.566, 14.532], [0.316, 5.596, 14.574], [-0.953, 9.906, 14.597], [2.619, 6.14, 15.012], [-1.83, 6.21, 15.077], [0.438, 7.773, 15.506], [0.424, 1.623, 15.47], [2.674, 8.397, 16.064], [-1.944, 8.438, 16.085], [1.312, 10.244, 16.093], [1.232, 4.114, 16.041], [-0.931, 4.703, 16.719], [-0.94, 10.839, 16.714], [1.341, 6.226, 16.94], [-3.199, 6.232, 16.94], [-1.017, 6.817, 17.587], [3.542, 6.814, 17.576], [0.363, 8.646, 17.605], [0.364, 2.505, 17.596], [-1.851, 9.301, 18.181], [-1.827, 3.16, 18.176], [0.437, 4.698, 18.538], [0.448, 10.829, 18.539], [2.642, 5.358, 19.11], [-1.92, 5.357, 19.116], [1.265, 7.182, 19.13], [-3.292, 7.187, 19.148], [-0.923, 1.634, 19.79], [-0.95, 7.771, 19.781], [1.344, 3.171, 20.013], [1.368, 9.286, 20.012], [-0.998, 3.744, 20.659], [-1.004, 9.882, 20.631], [0.36, 5.586, 20.614], [0.398, 11.706, 20.633]]}, "structure_relaxed_in_r2scan": {"lattice_angstrom": [[4.557, 6.128, 0.0], [-4.557, 6.128, 0.0], [-0.552, -3.253, 36.223]], "species": ["Si", "Si", "Si", "Si", "Co", "Co", "Si", "Si", "Co", "Co", "Co", "Co", "Co", "Si", "Si", "Si", "Si", "O", "O", "O", "Ga", "Ga", "Ga", "O", "O", "O", "Ga", "Ga", "Ga", "O", "O", "O", "O", "O", "O", "Ga", "Ga", "Ga", "O", "O", "O", "Ga", "Ga", "Ga", "O", "O", "O", "O", "O", "O", "Ga", "Ga", "Ga", "O", "O", "O", "Ga", "Ga", "Ga", "O", "O", "O", "O", "O", "O", "Ga", "Ga", "Ga", "O", "O", "O", "Ga", "Ga", "Ga", "O", "O", "O", "O", "O", "O", "Ga", "Ga", "Ga", "O", "O", "O", "Ga", "Ga", "Ga", "O", "O", "O", "O", "O", "O", "Ga", "Ga", "Ga", "O", "O", "O", "Ga", "Ga", "Ga", "O", "O", "O", "O", "O", "O", "Ga", "Ga", "Ga", "O", "O", "O", "Ga", "Ga", "Ga", "O", "O", "O", "O", "O", "O", "Ga", "Ga", "Ga", "O", "O", "O", "Ga", "Ga", "Ga", "O", "O", "O", "Si", "Si", "Si", "Si", "Co", "Co", "Si", "Si", "Co", "Co", "Co", "Co", "Si", "Co", "Co", "Si", "Si", "Si", "Si", "Si", "Co", "Co", "Si", "Si", "Co", "Co", "Co", "Co", "Si", "Si", "Co", "Co", "Si", "Si", "Si", "Si", "Co", "Co", "Si", "Si", "Co", "Co", "Co", "Co", "Si", "Si", "Co", "Co"], "cartesian_positions_angstrom": [[-1.278, 3.279, -15.012], [-1.331, 9.438, -14.985], [-3.541, 4.847, -14.652], [0.952, 4.848, -14.517], [3.146, 5.495, -14.035], [-1.29, 5.458, -13.958], [-2.706, 7.365, -13.982], [1.796, 7.339, -13.95], [-0.393, 7.923, -13.508], [-0.357, 1.778, -13.519], [1.913, 9.45, -13.238], [1.834, 3.357, -13.076], [-3.591, 5.701, -12.613], [-0.423, 9.975, -12.564], [-0.437, 3.811, -12.52], [3.544, 6.435, -12.113], [-0.997, 6.475, -11.969], [-2.405, 6.332, -11.052], [0.03, 6.322, -10.671], [3.05, 6.335, -10.573], [1.634, 3.31, -10.541], [-1.377, 3.413, -10.271], [0.072, 9.55, -10.224], [0.138, 2.312, -9.838], [1.614, 8.553, -9.871], [-1.441, 8.547, -9.746], [1.496, 6.639, -9.473], [-1.478, 6.666, -9.35], [-0.056, 0.569, -9.256], [1.547, 4.716, -8.908], [0.079, 10.916, -8.866], [-1.486, 4.71, -8.825], [-3.006, 6.77, -8.102], [0.036, 6.775, -8.076], [3.018, 6.776, -8.037], [0.033, 4.821, -7.483], [3.012, 4.831, -7.459], [-3.011, 4.837, -7.42], [0.004, 2.93, -7.103], [1.518, 9.08, -7.089], [-1.5, 9.082, -7.068], [-3.022, 8.121, -6.781], [0.011, 8.101, -6.767], [-1.524, 1.994, -6.752], [-1.496, 5.194, -6.271], [0.0, 11.32, -6.281], [1.516, 5.176, -6.276], [3.037, 7.612, -5.01], [0.004, 7.61, -5.015], [-3.037, 7.614, -5.028], [-1.519, 4.751, -4.484], [0.0, 10.878, -4.484], [1.519, 4.751, -4.484], [-1.519, 9.885, -4.196], [0.0, 3.757, -4.196], [1.519, 9.885, -4.196], [-1.519, 7.976, -3.866], [0.0, 1.848, -3.866], [1.519, 7.976, -3.866], [-1.519, 6.085, -3.178], [0.0, 12.213, -3.178], [1.519, 6.085, -3.178], [3.038, 8.141, -2.462], [0.0, 8.141, -2.462], [-3.038, 8.141, -2.462], [3.038, 6.251, -1.775], [0.0, 6.251, -1.775], [-3.038, 6.251, -1.775], [3.038, 4.341, -1.445], [0.0, 4.341, -1.445], [-3.038, 4.341, -1.445], [-1.519, 3.348, -1.156], [0.0, 9.476, -1.156], [1.519, 3.348, -1.156], [-1.519, 6.604, -0.616], [0.0, 0.476, -0.616], [1.519, 6.604, -0.616], [-1.519, 2.88, 0.616], [0.0, 9.008, 0.616], [1.519, 2.88, 0.616], [-1.519, 6.136, 1.156], [0.0, 0.008, 1.156], [1.519, 6.136, 1.156], [3.038, 5.143, 1.445], [0.0, 5.143, 1.445], [-3.038, 5.143, 1.445], [-1.519, 9.361, 1.775], [0.0, 3.233, 1.775], [1.519, 9.361, 1.775], [-1.519, 7.471, 2.462], [0.0, 1.343, 2.462], [1.519, 7.471, 2.462], [-1.519, 3.399, 3.178], [0.0, 9.527, 3.178], [1.519, 3.399, 3.178], [3.038, 7.636, 3.866], [0.0, 7.636, 3.866], [-3.038, 7.636, 3.866], [3.038, 5.727, 4.196], [0.0, 5.727, 4.196], [-3.038, 5.727, 4.196], [-1.519, 4.734, 4.484], [0.0, 10.861, 4.484], [1.519, 4.734, 4.484], [-1.521, 7.994, 5.013], [0.001, 1.891, 5.012], [1.519, 8.0, 5.012], [-1.511, 4.316, 6.283], [0.001, 10.405, 6.251], [1.507, 4.307, 6.278], [-1.528, 7.506, 6.772], [1.528, 7.521, 6.775], [-0.003, 1.427, 6.776], [3.05, 6.554, 7.055], [-3.056, 6.556, 7.081], [0.003, 6.566, 7.113], [3.042, 4.656, 7.422], [-3.044, 4.656, 7.436], [-0.001, 4.69, 7.484], [-1.514, 8.85, 8.058], [1.506, 8.861, 8.066], [0.005, 2.748, 8.111], [-0.011, 10.917, 8.783], [1.553, 4.799, 8.866], [-1.537, 4.808, 8.886], [-0.009, 8.868, 9.349], [1.509, 2.887, 9.416], [-1.517, 2.929, 9.455], [3.014, 7.188, 9.762], [-2.988, 7.146, 9.835], [0.016, 7.036, 9.943], [0.008, 12.326, 10.039], [1.592, 6.083, 10.378], [-1.527, 6.077, 10.474], [1.449, 9.318, 10.579], [-1.507, 9.224, 10.572], [0.01, 3.325, 10.708], [1.282, 10.096, 12.008], [0.126, 4.238, 12.119], [-1.495, 9.507, 12.179], [-0.401, 11.739, 12.298], [2.008, 5.339, 12.692], [-1.778, 5.315, 12.828], [1.138, 7.266, 13.031], [-3.145, 7.163, 13.081], [-0.925, 1.394, 13.66], [-0.931, 7.849, 13.653], [1.313, 3.132, 13.8], [1.401, 9.207, 13.988], [-0.993, 3.632, 14.392], [-4.092, 5.52, 14.485], [0.312, 5.53, 14.515], [-0.955, 9.844, 14.624], [2.614, 6.116, 15.024], [-1.828, 6.169, 15.061], [0.417, 7.711, 15.509], [0.428, 1.564, 15.46], [2.676, 8.341, 16.055], [-1.941, 8.368, 16.065], [1.311, 10.202, 16.094], [1.244, 4.066, 16.026], [-0.924, 4.652, 16.685], [-0.955, 10.793, 16.691], [1.322, 6.178, 16.936], [-3.207, 6.176, 16.936], [-1.017, 6.763, 17.583], [3.543, 6.759, 17.571], [0.368, 8.608, 17.6], [0.366, 2.461, 17.58], [-1.856, 9.248, 18.167], [-1.83, 3.115, 18.161], [0.434, 4.651, 18.531], [0.448, 10.779, 18.533], [2.644, 5.295, 19.103], [-1.912, 5.299, 19.108], [1.273, 7.139, 19.115], [-3.293, 7.142, 19.136], [-0.928, 1.584, 19.778], [-0.957, 7.719, 19.772], [1.33, 3.124, 20.012], [1.378, 9.238, 20.011], [-0.994, 3.683, 20.651], [-1.005, 9.824, 20.614], [0.369, 5.54, 20.62], [0.406, 11.658, 20.64]]}}, {"contact_face": "(100)", "contact_strains_percent": [-1.1, -2.0], "area_angstrom2": 74.5, "formula": "Co56Ga64O96Si57", "electron_barrier_eV": 1.1, "hole_barrier_eV": 3.09, "interface_energy_J_per_m2": 2.0, "k_mesh": [4, 2, 1], "largest_force_eV_per_angstrom": 0.077, "relaxation_settled": true, "thickest_mixed_layer_angstrom": 0.0, "contact_atoms": 113, "contact_atoms_over_3.6_angstrom_from_the_semiconductors": 80, "structure_from_the_learned_potential": {"lattice_angstrom": [[-6.077, 0.0, 0.0], [0.0, -12.256, 0.0], [-1.885, 1.176, 39.229]], "species": ["Co", "Co", "Co", "Co", "Si", "Si", "Si", "Si", "Co", "Si", "Si", "Co", "Co", "Si", "Si", "Co", "Co", "Co", "Co", "Co", "Si", "Si", "Si", "Si", "Co", "Co", "Si", "Co", "Co", "Si", "Si", "Si", "O", "O", "O", "O", "Ga", "Ga", "Ga", "Ga", "O", "O", "O", "O", "Ga", "Ga", "Ga", "Ga", "O", "O", "O", "O", "O", "O", "O", "O", "Ga", "Ga", "Ga", "Ga", "O", "O", "O", "O", "Ga", "Ga", "Ga", "Ga", "O", "O", "O", "O", "O", "O", "O", "O", "Ga", "Ga", "Ga", "Ga", "O", "O", "O", "O", "Ga", "Ga", "Ga", "Ga", "O", "O", "O", "O", "O", "O", "O", "O", "Ga", "Ga", "Ga", "Ga", "O", "O", "O", "O", "Ga", "Ga", "Ga", "Ga", "O", "O", "O", "O", "O", "O", "O", "O", "Ga", "Ga", "Ga", "Ga", "O", "O", "O", "O", "Ga", "Ga", "Ga", "Ga", "O", "O", "O", "O", "O", "O", "O", "O", "Ga", "Ga", "Ga", "Ga", "O", "O", "O", "O", "Ga", "Ga", "Ga", "Ga", "O", "O", "O", "O", "O", "O", "O", "O", "Ga", "Ga", "Ga", "Ga", "O", "O", "O", "O", "Ga", "Ga", "Ga", "Ga", "O", "O", "O", "O", "O", "O", "O", "O", "Ga", "Ga", "Ga", "Ga", "O", "O", "O", "O", "Ga", "Ga", "Ga", "Ga", "O", "O", "O", "O", "Si", "Si", "Si", "Co", "Co", "Co", "Si", "Co", "Si", "Si", "Si", "Si", "Co", "Co", "Co", "Co", "Si", "Co", "Si", "Co", "Co", "Si", "Co", "Si", "Si", "Si", "Si", "Si", "Si", "Co", "Co", "Co", "Co", "Co", "Co", "Co", "Co", "Si", "Si", "Si", "Si", "Si", "Si", "Si", "Si", "Co", "Co", "Co", "Co", "Co", "Co", "Co", "Co", "Si", "Si", "Si", "Si", "Si", "Si", "Si", "Si", "Co", "Co", "Co", "Co", "Co", "Co", "Co", "Co", "Si", "Si", "Si", "Si", "Si", "Si", "Si", "Si", "Co", "Co", "Co", "Co"], "cartesian_positions_angstrom": [[-2.424, -7.53, -15.637], [-5.48, -10.578, -15.586], [-5.501, -4.46, -15.582], [-2.436, -1.376, -15.571], [-3.376, -11.451, -15.5], [-0.338, -2.251, -15.473], [-3.382, -5.378, -15.474], [-0.335, -8.372, -15.426], [-1.816, -3.772, -14.685], [-4.004, -2.846, -14.672], [-3.939, -8.901, -14.666], [-4.874, -6.851, -14.667], [-4.832, -0.723, -14.642], [-0.97, -5.924, -14.641], [-0.905, -12.009, -14.618], [-1.781, -9.904, -14.614], [-3.967, -10.798, -13.448], [-4.035, -4.743, -13.42], [-0.888, -1.612, -13.344], [-0.999, -7.731, -13.259], [-3.01, -0.7, -13.216], [-6.054, -3.812, -13.162], [-6.056, -9.953, -13.126], [-2.531, -3.104, -12.633], [-1.666, -5.181, -12.618], [-4.63, -8.319, -12.551], [-2.545, -9.277, -12.487], [-1.551, -11.406, -12.435], [-4.597, -2.239, -12.435], [-5.657, -6.26, -12.264], [-3.16, -6.75, -12.255], [-5.355, -0.073, -12.24], [-2.844, -6.058, -10.74], [-4.792, -11.97, -10.705], [-1.642, -12.026, -10.654], [-5.914, -5.952, -10.636], [-5.951, -2.709, -10.324], [-4.632, -8.845, -10.283], [-3.108, -2.727, -10.204], [-1.583, -8.914, -10.108], [-1.474, -3.702, -9.999], [-0.063, -9.833, -9.755], [-3.136, -9.844, -9.709], [-4.523, -3.808, -9.697], [-3.146, -11.759, -9.517], [-1.426, -5.602, -9.445], [-0.143, -11.749, -9.424], [-4.485, -5.656, -9.371], [-0.032, -1.44, -8.888], [-3.088, -1.405, -8.883], [-1.494, -7.534, -8.857], [-4.523, -7.543, -8.835], [-4.598, -11.639, -8.112], [-2.97, -5.493, -8.117], [-6.07, -5.5, -8.082], [-1.563, -11.641, -8.06], [-4.587, -1.284, -7.441], [-1.541, -1.286, -7.436], [-3.022, -7.428, -7.413], [-6.056, -7.423, -7.406], [-1.53, -3.196, -7.167], [-6.068, -9.314, -7.072], [-3.027, -9.31, -7.055], [-4.561, -3.182, -7.074], [-4.547, -10.311, -6.796], [-3.042, -4.159, -6.782], [-0.008, -4.148, -6.78], [-1.511, -10.304, -6.763], [-4.54, -7.023, -6.268], [-3.057, -0.943, -6.281], [-1.508, -7.046, -6.273], [-0.019, -0.941, -6.279], [-4.556, -10.785, -5.03], [-3.036, -4.654, -5.03], [-1.517, -10.792, -5.012], [-0.006, -4.647, -5.028], [-4.557, -7.505, -4.484], [-3.038, -1.377, -4.484], [-1.519, -7.505, -4.484], [0.0, -1.377, -4.484], [-4.557, -2.371, -4.196], [-3.038, -8.498, -4.196], [-1.519, -2.371, -4.196], [0.0, -8.498, -4.196], [-4.557, -4.28, -3.866], [-3.038, -10.408, -3.866], [-1.519, -4.28, -3.866], [0.0, -10.408, -3.866], [-4.557, -6.171, -3.178], [-3.038, -0.043, -3.178], [-1.519, -6.171, -3.178], [0.0, -0.043, -3.178], [-4.557, -10.242, -2.462], [-3.038, -4.115, -2.462], [-1.519, -10.242, -2.462], [0.0, -4.115, -2.462], [-4.557, -12.133, -1.775], [-3.038, -6.005, -1.775], [-1.519, -12.133, -1.775], [0.0, -6.005, -1.775], [-4.557, -1.787, -1.445], [-3.038, -7.915, -1.445], [-1.519, -1.787, -1.445], [0.0, -7.915, -1.445], [-4.557, -8.908, -1.156], [-3.038, -2.78, -1.156], [-1.519, -8.908, -1.156], [0.0, -2.78, -1.156], [-4.557, -5.652, -0.616], [-3.038, -11.78, -0.616], [-1.519, -5.652, -0.616], [0.0, -11.78, -0.616], [-4.557, -9.376, 0.616], [-3.038, -3.248, 0.616], [-1.519, -9.376, 0.616], [0.0, -3.248, 0.616], [-4.557, -6.119, 1.156], [-3.038, -12.247, 1.156], [-1.519, -6.119, 1.156], [0.0, -12.247, 1.156], [-4.557, -0.985, 1.445], [-3.038, -7.113, 1.445], [-1.519, -0.985, 1.445], [0.0, -7.113, 1.445], [-4.557, -2.894, 1.775], [-3.038, -9.022, 1.775], [-1.519, -2.894, 1.775], [0.0, -9.022, 1.775], [-4.557, -4.785, 2.462], [-3.038, -10.913, 2.462], [-1.519, -4.785, 2.462], [0.0, -10.913, 2.462], [-4.557, -8.857, 3.178], [-3.038, -2.729, 3.178], [-1.519, -8.857, 3.178], [0.0, -2.729, 3.178], [-4.557, -10.747, 3.866], [-3.038, -4.619, 3.866], [-1.519, -10.747, 3.866], [0.0, -4.619, 3.866], [-4.557, -0.401, 4.196], [-3.038, -6.529, 4.196], [-1.519, -0.401, 4.196], [0.0, -6.529, 4.196], [-4.557, -7.522, 4.484], [-3.038, -1.394, 4.484], [-1.519, -7.522, 4.484], [0.0, -1.394, 4.484], [-4.556, -4.252, 5.033], [-3.042, -10.373, 5.04], [-1.515, -4.258, 5.031], [-0.004, -10.358, 5.014], [-4.534, -7.945, 6.294], [-3.057, -1.876, 6.272], [-1.49, -7.947, 6.283], [-0.021, -1.896, 6.238], [-1.508, -4.77, 6.776], [-4.544, -4.752, 6.783], [-0.016, -10.827, 6.77], [-3.061, -10.827, 6.817], [-3.029, -5.725, 7.094], [-4.583, -11.844, 7.063], [-1.536, -11.829, 7.079], [-6.059, -5.704, 7.17], [-1.537, -1.473, 7.383], [-4.59, -1.49, 7.384], [-6.05, -7.612, 7.453], [-2.996, -7.619, 7.457], [-6.027, -9.5, 8.077], [-1.552, -3.42, 8.09], [-4.617, -3.421, 8.121], [-2.97, -9.494, 8.129], [-0.047, -1.39, 8.722], [-3.091, -1.359, 8.865], [-1.484, -7.449, 8.911], [-4.492, -7.472, 8.932], [-3.098, -3.246, 9.38], [-0.121, -3.348, 9.409], [-1.325, -9.389, 9.47], [-4.394, -9.338, 9.584], [-3.103, -5.078, 9.747], [-4.371, -11.222, 9.72], [-1.38, -11.319, 9.8], [-0.092, -5.21, 9.984], [-5.904, 0.014, 9.953], [-4.54, -6.139, 10.255], [-2.91, -0.022, 10.291], [-1.672, -6.191, 10.356], [-1.705, -2.91, 10.699], [-5.91, -9.106, 10.71], [-4.876, -2.934, 10.776], [-2.733, -9.157, 10.758], [-4.978, -1.453, 11.583], [-2.171, -8.724, 12.28], [-1.848, -2.569, 12.336], [-2.854, -6.548, 12.548], [-6.058, -9.551, 12.554], [-3.042, -0.507, 12.615], [-4.938, -5.634, 12.716], [-5.732, -3.459, 12.72], [-5.064, -11.591, 12.774], [-1.43, -11.188, 13.203], [-1.27, -5.056, 13.243], [-4.372, -8.15, 13.346], [-0.44, -1.059, 13.501], [-0.442, -7.188, 13.509], [-3.511, -10.238, 13.606], [-3.359, -4.177, 13.626], [-4.172, -2.126, 13.655], [-1.342, -9.39, 14.797], [-2.26, -7.218, 14.794], [-1.263, -3.263, 14.83], [-4.334, -6.35, 14.823], [-2.237, -1.056, 14.855], [-4.372, -0.184, 14.86], [-5.355, -10.225, 14.855], [-5.265, -4.173, 14.869], [-5.89, -7.805, 15.637], [-5.879, -1.67, 15.67], [-2.821, -10.858, 15.679], [-2.766, -4.752, 15.696], [-0.64, -5.691, 15.755], [-0.668, -11.81, 15.761], [-3.708, -8.742, 15.751], [-3.659, -2.636, 15.802], [-5.826, -3.51, 17.031], [-2.806, -0.443, 17.043], [-5.864, -9.629, 17.031], [-2.804, -6.584, 17.025], [-4.893, -5.694, 17.072], [-1.838, -2.624, 17.086], [-4.909, -11.806, 17.079], [-1.875, -8.749, 17.062], [-1.277, -5.114, 17.902], [-4.32, -2.043, 17.921], [-1.29, -11.235, 17.906], [-4.332, -8.172, 17.895], [-3.442, -4.161, 17.971], [-0.407, -1.089, 17.973], [-3.456, -10.282, 17.966], [-0.415, -7.224, 17.96], [-1.288, -3.272, 19.238], [-4.332, -0.202, 19.241], [-1.298, -9.398, 19.233], [-4.334, -6.338, 19.23], [-5.27, -4.157, 19.296], [-2.234, -1.089, 19.3], [-5.279, -10.28, 19.293], [-2.238, -7.222, 19.287], [-5.852, -1.667, 20.129], [-2.814, -10.858, 20.126], [-5.854, -7.797, 20.12], [-2.811, -4.732, 20.123], [-0.651, -5.689, 20.17], [-3.688, -2.62, 20.178], [-0.651, -11.813, 20.179], [-3.69, -8.754, 20.169], [-5.844, -3.511, 21.442], [-2.804, -0.441, 21.449], [-5.842, -9.638, 21.443], [-2.798, -6.573, 21.427], [-4.902, -5.691, 21.5], [-1.866, -2.628, 21.519], [-4.9, -11.815, 21.52], [-1.867, -8.748, 21.517], [-1.292, -5.122, 22.346], [-4.331, -2.051, 22.344], [-1.284, -11.24, 22.348], [-4.32, -8.183, 22.336], [-3.454, -4.16, 22.372], [-0.413, -1.092, 22.383], [-3.443, -10.281, 22.395], [-0.417, -7.224, 22.376]]}, "structure_relaxed_in_r2scan": {"lattice_angstrom": [[-6.077, 0.0, 0.0], [0.0, -12.256, 0.0], [-1.961, 1.152, 39.273]], "species": ["Co", "Co", "Co", "Co", "Si", "Si", "Si", "Si", "Co", "Si", "Si", "Co", "Co", "Si", "Si", "Co", "Co", "Co", "Co", "Co", "Si", "Si", "Si", "Si", "Co", "Co", "Si", "Co", "Co", "Si", "Si", "Si", "O", "O", "O", "O", "Ga", "Ga", "Ga", "Ga", "O", "O", "O", "O", "Ga", "Ga", "Ga", "Ga", "O", "O", "O", "O", "O", "O", "O", "O", "Ga", "Ga", "Ga", "Ga", "O", "O", "O", "O", "Ga", "Ga", "Ga", "Ga", "O", "O", "O", "O", "O", "O", "O", "O", "Ga", "Ga", "Ga", "Ga", "O", "O", "O", "O", "Ga", "Ga", "Ga", "Ga", "O", "O", "O", "O", "O", "O", "O", "O", "Ga", "Ga", "Ga", "Ga", "O", "O", "O", "O", "Ga", "Ga", "Ga", "Ga", "O", "O", "O", "O", "O", "O", "O", "O", "Ga", "Ga", "Ga", "Ga", "O", "O", "O", "O", "Ga", "Ga", "Ga", "Ga", "O", "O", "O", "O", "O", "O", "O", "O", "Ga", "Ga", "Ga", "Ga", "O", "O", "O", "O", "Ga", "Ga", "Ga", "Ga", "O", "O", "O", "O", "O", "O", "O", "O", "Ga", "Ga", "Ga", "Ga", "O", "O", "O", "O", "Ga", "Ga", "Ga", "Ga", "O", "O", "O", "O", "O", "O", "O", "O", "Ga", "Ga", "Ga", "Ga", "O", "O", "O", "O", "Ga", "Ga", "Ga", "Ga", "O", "O", "O", "O", "Si", "Si", "Si", "Co", "Co", "Co", "Si", "Co", "Si", "Si", "Si", "Si", "Co", "Co", "Co", "Co", "Si", "Co", "Si", "Co", "Co", "Si", "Co", "Si", "Si", "Si", "Si", "Si", "Si", "Co", "Co", "Co", "Co", "Co", "Co", "Co", "Co", "Si", "Si", "Si", "Si", "Si", "Si", "Si", "Si", "Co", "Co", "Co", "Co", "Co", "Co", "Co", "Co", "Si", "Si", "Si", "Si", "Si", "Si", "Si", "Si", "Co", "Co", "Co", "Co", "Co", "Co", "Co", "Co", "Si", "Si", "Si", "Si", "Si", "Si", "Si", "Si", "Co", "Co", "Co", "Co"], "cartesian_positions_angstrom": [[-2.359, -7.522, -15.652], [-5.4, -10.566, -15.575], [-5.424, -4.438, -15.586], [-2.348, -1.35, -15.567], [-3.288, -11.432, -15.522], [-0.253, -2.213, -15.503], [-3.306, -5.353, -15.532], [-0.263, -8.365, -15.462], [-1.737, -3.742, -14.727], [-3.916, -2.822, -14.698], [-3.881, -8.883, -14.687], [-4.797, -6.818, -14.685], [-4.755, -0.693, -14.627], [-0.884, -5.918, -14.721], [-0.832, -11.995, -14.63], [-1.711, -9.887, -14.592], [-3.894, -10.767, -13.454], [-3.95, -4.75, -13.455], [-0.783, -1.58, -13.312], [-0.928, -7.692, -13.289], [-2.923, -0.676, -13.23], [-5.956, -3.788, -13.217], [-5.969, -9.912, -13.173], [-2.438, -3.098, -12.674], [-1.559, -5.183, -12.749], [-4.584, -8.249, -12.568], [-2.509, -9.192, -12.509], [-1.504, -11.345, -12.402], [-4.506, -2.215, -12.428], [-5.622, -6.206, -12.284], [-3.108, -6.646, -12.197], [-5.279, -0.018, -12.268], [-2.951, -6.11, -10.601], [-4.777, -11.988, -10.688], [-1.625, -11.963, -10.639], [-5.94, -5.944, -10.646], [-5.973, -2.693, -10.356], [-4.632, -8.812, -10.293], [-3.142, -2.723, -10.232], [-1.591, -8.964, -10.094], [-1.504, -3.699, -10.04], [-0.036, -9.832, -9.746], [-3.165, -9.844, -9.687], [-4.558, -3.801, -9.716], [-3.151, -11.753, -9.521], [-1.45, -5.601, -9.463], [-0.13, -11.742, -9.415], [-4.503, -5.653, -9.373], [-0.042, -1.434, -8.877], [-3.099, -1.402, -8.88], [-1.502, -7.551, -8.844], [-4.553, -7.541, -8.795], [-4.6, -11.638, -8.098], [-2.98, -5.486, -8.094], [-6.093, -5.487, -8.087], [-1.563, -11.63, -8.053], [-4.591, -1.278, -7.443], [-1.543, -1.278, -7.452], [-3.029, -7.414, -7.419], [-6.065, -7.419, -7.422], [-1.538, -3.182, -7.148], [-6.078, -9.306, -7.038], [-3.033, -9.299, -7.032], [-4.566, -3.174, -7.064], [-4.553, -10.298, -6.799], [-3.048, -4.151, -6.783], [-0.016, -4.141, -6.791], [-1.52, -10.295, -6.761], [-4.549, -7.022, -6.255], [-3.056, -0.946, -6.275], [-1.51, -7.05, -6.263], [-0.024, -0.939, -6.27], [-4.557, -10.773, -5.024], [-3.037, -4.635, -5.021], [-1.519, -10.783, -5.004], [-0.007, -4.627, -5.026], [-4.557, -7.505, -4.484], [-3.038, -1.377, -4.484], [-1.519, -7.505, -4.484], [0.0, -1.377, -4.484], [-4.557, -2.371, -4.196], [-3.038, -8.498, -4.196], [-1.519, -2.371, -4.196], [0.0, -8.498, -4.196], [-4.557, -4.28, -3.866], [-3.038, -10.408, -3.866], [-1.519, -4.28, -3.866], [0.0, -10.408, -3.866], [-4.557, -6.171, -3.178], [-3.038, -0.043, -3.178], [-1.519, -6.171, -3.178], [0.0, -0.043, -3.178], [-4.557, -10.242, -2.462], [-3.038, -4.115, -2.462], [-1.519, -10.242, -2.462], [0.0, -4.115, -2.462], [-4.557, -12.133, -1.775], [-3.038, -6.005, -1.775], [-1.519, -12.133, -1.775], [0.0, -6.005, -1.775], [-4.557, -1.787, -1.445], [-3.038, -7.915, -1.445], [-1.519, -1.787, -1.445], [0.0, -7.915, -1.445], [-4.557, -8.908, -1.156], [-3.038, -2.78, -1.156], [-1.519, -8.908, -1.156], [0.0, -2.78, -1.156], [-4.557, -5.652, -0.616], [-3.038, -11.78, -0.616], [-1.519, -5.652, -0.616], [0.0, -11.78, -0.616], [-4.557, -9.376, 0.616], [-3.038, -3.248, 0.616], [-1.519, -9.376, 0.616], [0.0, -3.248, 0.616], [-4.557, -6.119, 1.156], [-3.038, -12.247, 1.156], [-1.519, -6.119, 1.156], [0.0, -12.247, 1.156], [-4.557, -0.985, 1.445], [-3.038, -7.113, 1.445], [-1.519, -0.985, 1.445], [0.0, -7.113, 1.445], [-4.557, -2.894, 1.775], [-3.038, -9.022, 1.775], [-1.519, -2.894, 1.775], [0.0, -9.022, 1.775], [-4.557, -4.785, 2.462], [-3.038, -10.913, 2.462], [-1.519, -4.785, 2.462], [0.0, -10.913, 2.462], [-4.557, -8.857, 3.178], [-3.038, -2.729, 3.178], [-1.519, -8.857, 3.178], [0.0, -2.729, 3.178], [-4.557, -10.747, 3.866], [-3.038, -4.619, 3.866], [-1.519, -10.747, 3.866], [0.0, -4.619, 3.866], [-4.557, -0.401, 4.196], [-3.038, -6.529, 4.196], [-1.519, -0.401, 4.196], [0.0, -6.529, 4.196], [-4.557, -7.522, 4.484], [-3.038, -1.394, 4.484], [-1.519, -7.522, 4.484], [0.0, -1.394, 4.484], [-4.557, -4.27, 5.024], [-3.043, -10.387, 5.033], [-1.516, -4.275, 5.027], [-0.003, -10.377, 5.009], [-4.534, -7.95, 6.284], [-3.062, -1.881, 6.257], [-1.492, -7.953, 6.271], [-0.029, -1.897, 6.229], [-1.511, -4.774, 6.786], [-4.544, -4.761, 6.785], [-0.02, -10.844, 6.774], [-3.066, -10.838, 6.822], [-3.03, -5.737, 7.074], [-4.585, -11.858, 7.047], [-1.541, -11.842, 7.058], [-6.06, -5.716, 7.145], [-1.548, -1.484, 7.393], [-4.596, -1.506, 7.389], [-6.05, -7.624, 7.458], [-2.995, -7.63, 7.461], [-6.032, -9.51, 8.066], [-1.555, -3.426, 8.097], [-4.622, -3.427, 8.101], [-2.972, -9.502, 8.125], [-0.056, -1.383, 8.708], [-3.085, -1.358, 8.829], [-1.475, -7.453, 8.883], [-4.489, -7.477, 8.918], [-3.12, -3.235, 9.411], [-0.122, -3.351, 9.404], [-1.326, -9.392, 9.469], [-4.393, -9.343, 9.594], [-3.096, -5.072, 9.747], [-4.389, -11.227, 9.706], [-1.403, -11.317, 9.798], [-0.077, -5.205, 9.993], [-5.927, 0.015, 9.964], [-4.518, -6.149, 10.274], [-2.928, -0.027, 10.282], [-1.667, -6.19, 10.346], [-1.708, -2.892, 10.712], [-5.92, -9.114, 10.69], [-4.823, -2.883, 10.685], [-2.734, -9.13, 10.754], [-4.973, -1.458, 11.568], [-2.173, -8.704, 12.296], [-1.842, -2.584, 12.37], [-2.89, -6.517, 12.491], [-6.067, -9.55, 12.562], [-3.056, -0.49, 12.605], [-4.971, -5.627, 12.734], [-5.756, -3.462, 12.758], [-5.064, -11.595, 12.763], [-1.418, -11.212, 13.208], [-1.278, -5.086, 13.265], [-4.38, -8.159, 13.342], [-0.422, -1.068, 13.482], [-0.463, -7.204, 13.516], [-3.496, -10.249, 13.58], [-3.355, -4.19, 13.596], [-4.154, -2.14, 13.624], [-1.337, -9.386, 14.75], [-2.267, -7.215, 14.788], [-1.269, -3.253, 14.794], [-4.33, -6.353, 14.798], [-2.223, -1.059, 14.838], [-4.357, -0.183, 14.829], [-5.34, -10.225, 14.848], [-5.258, -4.168, 14.875], [-5.881, -7.813, 15.647], [-5.86, -1.675, 15.669], [-2.806, -10.863, 15.671], [-2.76, -4.755, 15.692], [-0.631, -5.691, 15.729], [-0.647, -11.809, 15.727], [-3.692, -8.748, 15.721], [-3.643, -2.64, 15.774], [-5.823, -3.526, 17.029], [-2.794, -0.458, 17.03], [-5.853, -9.648, 17.032], [-2.803, -6.605, 17.015], [-4.888, -5.705, 17.08], [-1.827, -2.63, 17.09], [-4.893, -11.815, 17.081], [-1.862, -8.762, 17.065], [-1.274, -5.123, 17.9], [-4.312, -2.051, 17.917], [-1.28, -11.244, 17.902], [-4.325, -8.184, 17.897], [-3.423, -4.168, 17.955], [-0.387, -1.092, 17.959], [-3.434, -10.287, 17.954], [-0.4, -7.232, 17.946], [-1.277, -3.268, 19.248], [-4.319, -0.2, 19.249], [-1.284, -9.398, 19.245], [-4.323, -6.337, 19.24], [-5.263, -4.163, 19.296], [-2.223, -1.093, 19.302], [-5.267, -10.288, 19.301], [-2.229, -7.231, 19.291], [-5.841, -1.674, 20.13], [-2.803, -10.867, 20.13], [-5.844, -7.81, 20.122], [-2.803, -4.742, 20.118], [-0.649, -5.701, 20.167], [-3.684, -2.63, 20.173], [-0.645, -11.823, 20.181], [-3.685, -8.764, 20.171], [-5.832, -3.526, 21.459], [-2.796, -0.452, 21.471], [-5.834, -9.655, 21.47], [-2.786, -6.589, 21.449], [-4.889, -5.7, 21.502], [-1.851, -2.628, 21.522], [-4.886, -11.821, 21.535], [-1.851, -8.76, 21.53], [-1.275, -5.125, 22.345], [-4.32, -2.046, 22.339], [-1.271, -11.244, 22.358], [-4.309, -8.196, 22.341], [-3.431, -4.164, 22.378], [-0.397, -1.097, 22.398], [-3.42, -10.286, 22.415], [-0.402, -7.225, 22.397]]}}, {"contact_face": "(110)", "contact_strains_percent": [4.0, -1.1], "area_angstrom2": 55.9, "formula": "Co32Ga48O73Si35", "electron_barrier_eV": 0.6, "hole_barrier_eV": 3.59, "interface_energy_J_per_m2": 1.68, "rough_electron_barriers_at_the_semiconductors_upper_and_lower_faces_from_the_field_in_its_middle_eV": [1.1, 0.09], "k_mesh": [4, 4, 1], "largest_force_eV_per_angstrom": 0.157, "relaxation_settled": true, "thickest_mixed_layer_angstrom": 0.0, "contact_atoms": 67, "contact_atoms_over_3.6_angstrom_from_the_semiconductors": 44, "structure_from_the_learned_potential": {"lattice_angstrom": [[4.557, 6.128, 0.0], [-4.557, 6.128, 0.0], [-1.051, -0.868, 36.872]], "species": ["Si", "Si", "Si", "Si", "Co", "Co", "Co", "Co", "Co", "Co", "Co", "Si", "Co", "Si", "Si", "Si", "Si", "Si", "O", "O", "O", "O", "Ga", "Ga", "Ga", "O", "O", "O", "Ga", "Ga", "Ga", "O", "O", "O", "O", "O", "O", "Ga", "Ga", "Ga", "O", "O", "O", "Ga", "Ga", "Ga", "O", "O", "O", "O", "O", "O", "Ga", "Ga", "Ga", "O", "O", "O", "Ga", "Ga", "Ga", "O", "O", "O", "O", "O", "O", "Ga", "Ga", "Ga", "O", "O", "O", "Ga", "Ga", "Ga", "O", "O", "O", "O", "O", "O", "Ga", "Ga", "Ga", "O", "O", "O", "Ga", "Ga", "Ga", "O", "O", "O", "O", "O", "O", "Ga", "Ga", "Ga", "O", "O", "O", "Ga", "Ga", "Ga", "O", "O", "O", "O", "O", "O", "Ga", "Ga", "Ga", "O", "O", "O", "Ga", "Ga", "Ga", "O", "O", "O", "O", "O", "O", "Ga", "Ga", "Ga", "O", "O", "O", "Ga", "Ga", "Ga", "O", "O", "O", "Si", "Si", "Si", "Si", "Si", "Co", "Co", "Co", "Co", "Co", "Co", "Si", "Si", "Co", "Co", "Si", "Si", "Si", "Si", "Si", "Si", "Co", "Co", "Co", "Co", "Co", "Co", "Co", "Co", "Si", "Si", "Si", "Si", "Si", "Si", "Si", "Si", "Co", "Co", "Co", "Co", "Co", "Co", "Co", "Co", "Si", "Si", "Si", "Si"], "cartesian_positions_angstrom": [[0.22, 3.876, -15.3], [0.327, 10.017, -15.145], [-0.555, 1.394, -14.743], [-0.604, 7.503, -14.708], [-1.968, 3.2, -14.733], [-1.936, 9.387, -14.711], [-2.86, 7.01, -14.01], [1.575, 6.914, -13.867], [3.821, 5.478, -13.819], [-0.68, 5.367, -13.769], [0.175, 2.867, -13.272], [1.615, 4.768, -13.25], [0.323, 9.26, -12.872], [-1.892, 8.579, -12.66], [-1.825, 3.637, -12.5], [-3.365, 5.533, -12.362], [3.252, 7.085, -12.326], [0.046, 6.944, -12.256], [1.694, 3.739, -11.78], [-3.123, 6.114, -10.792], [3.037, 6.536, -10.758], [0.048, 6.389, -10.697], [0.045, 9.467, -10.425], [-1.518, 3.349, -10.161], [1.536, 3.326, -9.92], [-1.519, 8.43, -9.906], [0.027, 2.342, -9.812], [1.502, 8.551, -9.682], [-1.524, 6.566, -9.477], [-0.005, 0.425, -9.488], [1.529, 6.696, -9.403], [-0.064, 10.796, -8.965], [-1.489, 4.715, -8.859], [1.531, 4.784, -8.85], [-3.046, 6.73, -8.155], [3.059, 6.754, -8.102], [-0.012, 6.754, -8.095], [-3.041, 4.822, -7.445], [3.05, 4.848, -7.425], [-0.005, 4.88, -7.367], [-1.546, 9.059, -7.178], [0.015, 2.954, -7.132], [1.526, 9.08, -7.074], [-0.01, 8.113, -6.794], [-3.045, 8.06, -6.79], [3.05, 8.099, -6.78], [-1.538, 5.216, -6.276], [0.007, 11.315, -6.3], [1.533, 5.215, -6.272], [3.046, 7.598, -5.037], [-0.007, 7.612, -5.046], [-3.04, 7.593, -5.043], [-1.519, 4.751, -4.484], [0.0, 10.878, -4.484], [1.519, 4.751, -4.484], [-1.519, 9.885, -4.196], [0.0, 3.757, -4.196], [1.519, 9.885, -4.196], [-1.519, 7.976, -3.866], [0.0, 1.848, -3.866], [1.519, 7.976, -3.866], [-1.519, 6.085, -3.178], [0.0, 12.213, -3.178], [1.519, 6.085, -3.178], [3.038, 8.141, -2.462], [0.0, 8.141, -2.462], [-3.038, 8.141, -2.462], [3.038, 6.251, -1.775], [0.0, 6.251, -1.775], [-3.038, 6.251, -1.775], [3.038, 4.341, -1.445], [0.0, 4.341, -1.445], [-3.038, 4.341, -1.445], [-1.519, 3.348, -1.156], [0.0, 9.476, -1.156], [1.519, 3.348, -1.156], [-1.519, 6.604, -0.616], [0.0, 0.476, -0.616], [1.519, 6.604, -0.616], [-1.519, 2.88, 0.616], [0.0, 9.008, 0.616], [1.519, 2.88, 0.616], [-1.519, 6.136, 1.156], [0.0, 0.008, 1.156], [1.519, 6.136, 1.156], [3.038, 5.143, 1.445], [0.0, 5.143, 1.445], [-3.038, 5.143, 1.445], [-1.519, 9.361, 1.775], [0.0, 3.233, 1.775], [1.519, 9.361, 1.775], [-1.519, 7.471, 2.462], [0.0, 1.343, 2.462], [1.519, 7.471, 2.462], [-1.519, 3.399, 3.178], [0.0, 9.527, 3.178], [1.519, 3.399, 3.178], [3.038, 7.636, 3.866], [0.0, 7.636, 3.866], [-3.038, 7.636, 3.866], [3.038, 5.727, 4.196], [0.0, 5.727, 4.196], [-3.038, 5.727, 4.196], [-1.519, 4.734, 4.484], [0.0, 10.861, 4.484], [1.519, 4.734, 4.484], [-1.521, 8.019, 5.034], [0.004, 1.886, 5.02], [1.518, 8.011, 5.026], [-1.511, 4.274, 6.264], [-0.018, 10.424, 6.286], [1.53, 4.295, 6.292], [0.007, 1.386, 6.762], [1.515, 7.509, 6.775], [-1.517, 7.536, 6.787], [-0.007, 6.542, 7.095], [3.042, 6.55, 7.103], [-3.032, 6.546, 7.115], [-3.037, 4.638, 7.393], [0.008, 4.648, 7.428], [3.03, 4.664, 7.47], [1.504, 8.871, 8.055], [0.014, 2.723, 8.066], [-1.517, 8.849, 8.143], [-1.517, 4.78, 8.816], [-0.008, 10.889, 8.896], [1.528, 4.77, 8.932], [-1.533, 2.801, 9.318], [1.539, 2.877, 9.465], [-0.005, 8.99, 9.482], [2.992, 7.085, 9.804], [0.072, 7.12, 9.805], [-3.047, 7.11, 9.861], [-1.487, 6.147, 10.095], [-0.016, 12.248, 10.207], [1.525, 6.06, 10.438], [-0.042, 3.13, 10.578], [1.566, 9.314, 10.596], [-1.533, 9.237, 10.807], [-0.307, 3.451, 12.149], [1.875, 9.428, 12.201], [-0.937, 5.902, 12.431], [3.694, 5.88, 12.469], [-1.659, 9.389, 12.48], [1.491, 5.308, 12.846], [-3.098, 5.38, 13.131], [0.357, 9.218, 13.716], [2.872, 7.687, 13.714], [0.817, 2.994, 13.829], [-1.693, 7.518, 13.865], [0.667, 7.074, 14.264], [-3.908, 7.033, 14.457], [3.781, 5.246, 14.594], [-0.644, 5.206, 14.568], [1.54, 4.61, 15.11], [-3.083, 4.509, 15.108], [-0.894, 9.126, 15.494], [-0.797, 3.007, 15.408], [-1.596, 6.644, 16.041], [2.923, 6.697, 16.025], [1.591, 2.316, 16.137], [1.564, 8.486, 16.027], [-3.984, 6.068, 16.728], [0.583, 6.082, 16.725], [2.851, 4.566, 16.981], [-1.686, 4.546, 16.936], [-0.72, 8.27, 17.61], [-0.726, 2.143, 17.572], [0.656, 10.09, 17.576], [0.657, 3.965, 17.571], [1.48, 7.622, 18.148], [-3.078, 7.594, 18.198], [3.76, 6.079, 18.532], [-0.796, 6.074, 18.542], [-1.62, 9.722, 19.148], [-1.628, 3.596, 19.119], [1.552, 5.426, 19.126], [-2.992, 5.412, 19.148], [0.574, 3.007, 19.77], [0.57, 9.135, 19.776], [2.85, 7.611, 19.971], [-1.682, 7.613, 20.018], [-0.708, 11.325, 20.646], [-0.701, 5.199, 20.668], [-3.896, 7.03, 20.646], [0.645, 7.027, 20.661], [-3.127, 4.538, 21.303], [1.49, 4.555, 21.209]]}, "structure_relaxed_in_r2scan": {"lattice_angstrom": [[4.557, 6.128, 0.0], [-4.557, 6.128, 0.0], [-1.16, -0.861, 36.818]], "species": ["Si", "Si", "Si", "Si", "Co", "Co", "Co", "Co", "Co", "Co", "Co", "Si", "Co", "Si", "Si", "Si", "Si", "Si", "O", "O", "O", "O", "Ga", "Ga", "Ga", "O", "O", "O", "Ga", "Ga", "Ga", "O", "O", "O", "O", "O", "O", "Ga", "Ga", "Ga", "O", "O", "O", "Ga", "Ga", "Ga", "O", "O", "O", "O", "O", "O", "Ga", "Ga", "Ga", "O", "O", "O", "Ga", "Ga", "Ga", "O", "O", "O", "O", "O", "O", "Ga", "Ga", "Ga", "O", "O", "O", "Ga", "Ga", "Ga", "O", "O", "O", "O", "O", "O", "Ga", "Ga", "Ga", "O", "O", "O", "Ga", "Ga", "Ga", "O", "O", "O", "O", "O", "O", "Ga", "Ga", "Ga", "O", "O", "O", "Ga", "Ga", "Ga", "O", "O", "O", "O", "O", "O", "Ga", "Ga", "Ga", "O", "O", "O", "Ga", "Ga", "Ga", "O", "O", "O", "O", "O", "O", "Ga", "Ga", "Ga", "O", "O", "O", "Ga", "Ga", "Ga", "O", "O", "O", "Si", "Si", "Si", "Si", "Si", "Co", "Co", "Co", "Co", "Co", "Co", "Si", "Si", "Co", "Co", "Si", "Si", "Si", "Si", "Si", "Si", "Co", "Co", "Co", "Co", "Co", "Co", "Co", "Co", "Si", "Si", "Si", "Si", "Si", "Si", "Si", "Si", "Co", "Co", "Co", "Co", "Co", "Co", "Co", "Co", "Si", "Si", "Si", "Si"], "cartesian_positions_angstrom": [[0.229, 3.847, -15.27], [0.35, 9.994, -15.092], [-0.52, 1.361, -14.721], [-0.583, 7.492, -14.691], [-1.942, 3.168, -14.705], [-1.957, 9.376, -14.693], [-2.798, 6.993, -13.927], [1.593, 6.891, -13.853], [3.83, 5.462, -13.772], [-0.668, 5.347, -13.711], [0.203, 2.811, -13.22], [1.623, 4.765, -13.228], [0.392, 9.3, -12.793], [-1.846, 8.609, -12.654], [-1.785, 3.635, -12.494], [-3.395, 5.484, -12.349], [3.263, 7.091, -12.335], [0.031, 6.979, -12.26], [1.751, 3.76, -11.745], [-3.132, 6.103, -10.758], [3.039, 6.554, -10.738], [0.039, 6.397, -10.684], [0.059, 9.471, -10.412], [-1.508, 3.362, -10.166], [1.54, 3.333, -9.92], [-1.518, 8.44, -9.852], [0.036, 2.358, -9.746], [1.512, 8.568, -9.622], [-1.538, 6.566, -9.503], [-0.006, 0.442, -9.488], [1.527, 6.708, -9.418], [-0.06, 10.813, -8.901], [-1.489, 4.725, -8.818], [1.529, 4.79, -8.823], [-3.044, 6.736, -8.133], [3.051, 6.767, -8.084], [-0.009, 6.763, -8.078], [-3.047, 4.837, -7.45], [3.054, 4.867, -7.426], [-0.009, 4.9, -7.376], [-1.545, 9.08, -7.115], [0.012, 2.974, -7.074], [1.521, 9.102, -7.014], [-0.01, 8.117, -6.8], [-3.046, 8.068, -6.796], [3.045, 8.112, -6.786], [-1.538, 5.229, -6.254], [0.006, 11.335, -6.272], [1.53, 5.223, -6.255], [3.044, 7.617, -5.022], [-0.007, 7.626, -5.028], [-3.04, 7.613, -5.026], [-1.519, 4.751, -4.484], [0.0, 10.878, -4.484], [1.519, 4.751, -4.484], [-1.519, 9.885, -4.196], [0.0, 3.757, -4.196], [1.519, 9.885, -4.196], [-1.519, 7.976, -3.866], [0.0, 1.848, -3.866], [1.519, 7.976, -3.866], [-1.519, 6.085, -3.178], [0.0, 12.213, -3.178], [1.519, 6.085, -3.178], [3.038, 8.141, -2.462], [0.0, 8.141, -2.462], [-3.038, 8.141, -2.462], [3.038, 6.251, -1.775], [0.0, 6.251, -1.775], [-3.038, 6.251, -1.775], [3.038, 4.341, -1.445], [0.0, 4.341, -1.445], [-3.038, 4.341, -1.445], [-1.519, 3.348, -1.156], [0.0, 9.476, -1.156], [1.519, 3.348, -1.156], [-1.519, 6.604, -0.616], [0.0, 0.476, -0.616], [1.519, 6.604, -0.616], [-1.519, 2.88, 0.616], [0.0, 9.008, 0.616], [1.519, 2.88, 0.616], [-1.519, 6.136, 1.156], [0.0, 0.008, 1.156], [1.519, 6.136, 1.156], [3.038, 5.143, 1.445], [0.0, 5.143, 1.445], [-3.038, 5.143, 1.445], [-1.519, 9.361, 1.775], [0.0, 3.233, 1.775], [1.519, 9.361, 1.775], [-1.519, 7.471, 2.462], [0.0, 1.343, 2.462], [1.519, 7.471, 2.462], [-1.519, 3.399, 3.178], [0.0, 9.527, 3.178], [1.519, 3.399, 3.178], [3.038, 7.636, 3.866], [0.0, 7.636, 3.866], [-3.038, 7.636, 3.866], [3.038, 5.727, 4.196], [0.0, 5.727, 4.196], [-3.038, 5.727, 4.196], [-1.519, 4.734, 4.484], [0.0, 10.861, 4.484], [1.519, 4.734, 4.484], [-1.513, 8.004, 5.019], [0.007, 1.866, 5.0], [1.523, 7.992, 5.014], [-1.497, 4.261, 6.243], [0.005, 10.424, 6.277], [1.556, 4.286, 6.268], [0.032, 1.372, 6.762], [1.538, 7.508, 6.791], [-1.491, 7.538, 6.797], [0.017, 6.528, 7.062], [3.065, 6.537, 7.07], [-3.003, 6.525, 7.052], [-3.008, 4.627, 7.417], [0.034, 4.629, 7.421], [3.062, 4.657, 7.484], [1.56, 8.862, 8.064], [0.046, 2.715, 8.035], [-1.452, 8.856, 8.134], [-1.472, 4.79, 8.774], [0.056, 10.894, 8.903], [1.572, 4.775, 8.868], [-1.475, 2.79, 9.334], [1.598, 2.883, 9.439], [0.064, 9.006, 9.536], [3.072, 7.068, 9.781], [0.149, 7.132, 9.808], [-2.984, 7.125, 9.762], [-1.414, 6.171, 10.067], [0.078, 12.27, 10.256], [1.591, 6.044, 10.432], [0.036, 3.163, 10.523], [1.655, 9.304, 10.623], [-1.494, 9.258, 10.79], [-0.159, 3.779, 12.034], [1.992, 9.499, 12.249], [-1.354, 5.828, 12.387], [3.588, 5.991, 12.484], [-1.666, 9.398, 12.481], [1.524, 5.218, 12.813], [-3.393, 5.366, 13.093], [0.281, 9.174, 13.686], [2.696, 7.636, 13.76], [0.67, 2.992, 13.806], [-1.83, 7.497, 13.834], [0.551, 7.042, 14.3], [-4.035, 7.035, 14.494], [3.658, 5.208, 14.569], [-0.722, 5.204, 14.47], [1.442, 4.578, 15.085], [-3.21, 4.486, 15.088], [-0.962, 9.1, 15.48], [-0.937, 2.994, 15.366], [-1.694, 6.614, 16.011], [2.804, 6.667, 16.031], [1.498, 2.302, 16.104], [1.438, 8.468, 16.019], [-4.089, 6.058, 16.691], [0.488, 6.058, 16.684], [2.773, 4.542, 16.969], [-1.79, 4.526, 16.901], [-0.817, 8.238, 17.591], [-0.822, 2.13, 17.531], [0.558, 10.076, 17.571], [0.562, 3.95, 17.548], [1.379, 7.593, 18.137], [-3.17, 7.579, 18.176], [3.675, 6.056, 18.522], [-0.889, 6.052, 18.523], [-1.711, 9.701, 19.134], [-1.734, 3.57, 19.092], [1.45, 5.411, 19.105], [-3.093, 5.408, 19.129], [0.48, 2.99, 19.729], [0.491, 9.117, 19.756], [2.776, 7.581, 19.954], [-1.763, 7.6, 20.012], [-0.78, 11.29, 20.652], [-0.804, 5.17, 20.656], [-3.996, 7.014, 20.62], [0.55, 7.01, 20.638], [-3.185, 4.522, 21.279], [1.398, 4.526, 21.178]]}}], "notes_on_the_results": {"notes": ["at electron barriers under 0.31 eV the Fermi level is inside r²SCAN's own conduction band, whose electrons may hold the barrier up", "the search could add or remove atoms at the chemical potentials given, as if from a reservoir, and the interface energy includes what that gained; had the two crystals been their only source, with pure elements left over, the same cells would give 2.05 J/m², or less if those elements reacted in turn", "the valence edge is the highest level on the k-mesh, without spin–orbit coupling, so the gap and the hole barrier may be a little over this method's converged values"]}, "run_times": ["structure search with the learned potential PET-MAD, 3 runs (185 to 273 atoms): 839 to 1,318 s each on 16 vCPUs (AMD EPYC, Intel Xeon).", "r²SCAN relaxation, 3 runs (185 to 273 atoms): 288 to 582 s each on 16 vCPUs (AMD EPYC).", "r²SCAN single point (185 atoms): 762 s on 16 vCPUs (AMD EPYC).", "r²SCAN single point, 2 runs (188 to 273 atoms): 253 to 679 s each on 16 vCPUs (Intel Xeon)."]}